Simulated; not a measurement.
{"formula": "Ag2HgI4", "space_group": "I-4", "property": "large polarons", "method": {"name": "r²SCAN+rVV10, by Fröhlich's model and Feynman's solution of it, from the band masses, the Born charges and the vibrations at Γ, with the response to a field in r²SCAN", "program": "dft", "known_error": "In our tests on six simple semiconductors and halides, the electrons' coupling lay within 20% of the value that follows from measurements in five (listed by Devreese, arXiv:cond-mat/0004497) and was half of it in CuCl (whose measured phonon we took from memory), and holes, edges of d or f bands and compounds of Pb, Bi or Po weren't tested."}, "notes": ["Spin–orbit coupling is left out. Where an edge is made of the levels of Hg or I, other than s levels, it can change that carrier's mass severalfold, and the other values change with the mass.", "Masses are in electron masses, at the polar phonons' energy from each band edge, and α is the Fröhlich coupling. The model leaves out short-range forces, which can trap a carrier whatever its α.", "The remaining notes are on the crystal's structure and ground state.", "r²SCAN+rVV10 puts Cu's and Ag's filled d levels too high, so such a compound's gap is typically 1 to 2 eV too narrow, and can close.", "With spin–orbit coupling a gap in r²SCAN+rVV10 is usually too narrow, so it needn't be nearer the real one than the gap without."], "caution": "Some of these results are doubtful; see the notes after them.", "structure": {"cell": {"a": 6.344, "c": 12.636}, "sites": [["Ag", "2a", 0, 0, 0], ["Ag", "2c", 0, 0.5, 0.25], ["Hg", "2b", 0, 0, 0.5], ["I", "8g", 0.23, 0.2703, 0.635]], "relaxed_in": "r²SCAN+rVV10", "starting_structure": "a measured one from the Crystallography Open Database"}, "values": {"electron_frohlich_coupling": null, "electron_polaron_binding_meV": null, "electron_polaron_mass_m_e": null, "hole_frohlich_coupling": null, "hole_polaron_binding_meV": null, "hole_polaron_mass_m_e": null, "mean_longitudinal_polar_phonon_meV": null}, "ground_state": {"method": "r²SCAN+rVV10", "program": "dft", "energy_above_hull_meV_per_atom": 5, "magnetic_order": "none"}, "notes_on_the_results": {"notes": ["A polar vibration is so soft that the coupling depends on small errors in the forces. The lowest polar one lies at 23 cm⁻¹, and its kinetic energy is 42% Ag, 41% I and 17% Hg. Adding (2.5 meV)² to the square of each vibration's energy changes the coupling by more than our limit of 8%.", "ε∞ is 5.24 and ε₀ is 8.82, and 1/ε∞ − 1/ε₀, as a mean over directions, is 0.0773. The longitudinal polar modes that screen most lie between 3 and 16 meV. One mean stands for them only roughly. Of all this, only ε∞ counts as a value.", "Electrons, at Γ: the conductivity mass is 0.24, and α uses ⟨√m⟩² = 0.24. Summed over the polar modes, α is 1.50, and with a mean phonon of 10 meV the length √(ħ/2mω) is 39.9 Å. The polaron is bound by 15.0 meV, and its mass is 0.32. None of these numbers for the electrons counts as a value, since they rest on that soft vibration.", "Holes, at Γ: the conductivity mass is 0.68, and α uses ⟨√m⟩² = 0.69, over 2 bands. Summed over the polar modes, α is 2.52, and with a mean phonon of 10 meV the length √(ħ/2mω) is 23.8 Å. The polaron is bound by 25.5 meV, and its mass is 1.2. The bands' mixing, which is left out, would make the polaron heavier. By direction and band, the masses run from about 0.21 to 2.5 or more, so one mass stands for them only roughly. None of these numbers for the holes counts as a value, since they rest on that soft vibration."]}, "run_times": {"this_property": ["r²SCAN+rVV10 finite-difference Γ-point phonons with their ground state (7 atoms, 75 k-points): 49 s on 16 vCPUs (AMD EPYC).", "r²SCAN DFPT permittivity and Born charges with their ground state (7 atoms, 75 k-points, further k-points of its own for the field's response): 31 s on 16 vCPUs (AMD EPYC).", "r²SCAN+rVV10 single point with band energies (7 atoms, 36 k-points, bands at 49 k-points): 22 s on 4 vCPUs (Intel Xeon).", "Together these used 23 vCPU-minutes."]}}